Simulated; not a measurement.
{"formula": "Cs2RbSr2Br7", "space_group": "I4/mmm", "property": "refractive index and optical absorption", "method": {"name": "r²SCAN+rVV10 by independent particles, moved to HSE06's gap, without excitons, local fields, phonons or spin–orbit coupling", "program": "dft", "known_error": "In our tests on 54 crystals with direct gaps over 1.2 eV, it missed the refractive index measured below the gap by 3% on average, while Abbe numbers were about a quarter too high, and absorption near the edge was often only half the measured."}, "notes": ["The onsets rest on HSE06's gap, which is too narrow in such halides, and leave out excitons, which lower a real edge and so take back part of that error. In our tests on five, that gap lay from 1.5 eV under the measured edge of absorption to 0.3 above it.", "The remaining notes are on the crystal's structure and ground state.", "The gap of a halide in r²SCAN+rVV10 is typically 25 to 35% too narrow, by our tests."], "caution": "Some of these results are doubtful; see the notes after them.", "structure": {"cell": {"a": 5.875, "c": 29.508}, "sites": [["Cs", "4e", 0, 0, 0.1798], ["Rb", "2a", 0, 0, 0], ["Sr", "4e", 0, 0, 0.3991], ["Br", "2b", 0, 0, 0.5], ["Br", "4e", 0, 0, 0.2988], ["Br", "8g", 0, 0.5, 0.0941]], "relaxed_in": "r²SCAN+rVV10", "starting_structure": "a calculated one from the Alexandria database"}, "values": {"refractive_index_at_long_wavelengths": 1.65, "electronic_permittivity": 2.72, "refractive_index_at_589_nm": 1.68, "refractive_index_at_589_nm_by_polarisation": {"across c": 1.67, "along c": 1.68}, "birefringence_at_long_wavelengths": 0.007, "birefringence_at_589_nm": 0.008, "abbe_number": 35, "onset_of_direct_absorption_at_1_per_μm_eV": 5.48, "onset_above_band_gap_eV": 0.2, "onset_of_direct_absorption_at_10_per_μm_eV": 6.46, "direct_absorption_at_589_nm_per_μm": 0, "efficiency_of_an_ideal_solar_cell_0.5_μm_thick_by_direct_absorption_percent": 0.0}, "ground_state": {"method": "r²SCAN+rVV10", "program": "dft", "energy_above_hull_meV_per_atom": 64, "magnetic_order": "none"}, "notes_on_the_results": {"notes": ["Every transition is moved up by 0.59 eV, which makes the least direct gap 5.46 eV, as in HSE06. The band gap in HSE06 is 5.28 eV, and without phonons nothing is absorbed between the two.", "The transition across r²SCAN+rVV10's least direct gap, at Γ, is allowed: its Kane energy 2|p|²/m is 5.09 eV, as a mean over polarisations (4.9 across c and 5.5 along c). That is summed over the 3 transitions within about 0.03 eV of the lowest.", "Up to 12 eV, the mean ε₂, smoothed by 0.1 eV, has peaks of 4.0 at 7.5 eV, 3.5 at 9.2 eV and 3.3 at 9.8 eV.", "Spin–orbit coupling, which is left out, narrows the band gap by 0.08 eV, and may move the onsets by as much."]}, "run_times": {"this_property": ["HSE06 single point with band energies (12 atoms, 25 k-points, bands at 4 k-points): 22 s on 16 vCPUs (Intel Xeon).", "r²SCAN+rVV10 single point with independent-particle optics (12 atoms, 49 k-points, 143 bands, k·p interpolation between the k-points): 2.1 min on 4 vCPUs (Intel Xeon).", "r²SCAN+rVV10 single point with independent-particle optics (12 atoms, 49 k-points, 1 k-point for the optics, 54 empty bands): 60 s on 4 vCPUs (Intel Xeon).", "Together these used 18 vCPU-minutes."]}}